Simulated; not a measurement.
{"formula": "Ti3Al", "space_group": "Pmmn", "property": "magnetic ground state among collinear orders", "method": {"name": "r²SCAN", "program": "our DFT code", "known_error": "On metals with no moment on V to Ni or in an f shell in our tests, it told rightly whether a magnet has a net moment or is an antiferromagnet in 4 of 7, gave moments to 7 of 18 that have no magnetic order, and made weak magnets' moments several times too large. Its competing phases and elements may have used one too. Put on one zero, their energies agreed within 0.13 meV per atom in nine of ten, but about one magnetic run in fifty ended in another state."}, "notes": ["The moments are spins alone, and a site's is that within a sphere whose radius is about 0.4 of its atom's shortest bond.", "A label such as Ti1 counts that element's sites, in the structure's order."], "caution": "Some of these results are doubtful; see the notes after them.", "structure": {"origin_choice": 2, "cell": {"a": 4.642, "b": 5.589, "c": 5.149}, "sites": [["Ti", "2a", 0.25, 0.25, 0.1387], ["Ti", "4e", 0.25, 0.0024, 0.6524], ["Al", "2b", 0.25, 0.75, 0.1644]], "relaxed_in": "r²SCAN", "starting_structure": "a calculated one from the Open Quantum Materials Database"}, "values": {"magnetic_order": "antiferromagnetic", "kind_of_order_is_decided_in_this_method": true, "net_moment_μB_per_formula_unit": 0.0, "site_moments_μB": {"Ti1": [0.2, -0.2], "Ti2": [0.38, -0.38]}, "list_of_orders": [{"order": "spins opposed in none of the Ti2–Ti2 pairs at 2.76 Å, none at 2.81 Å, none at 2.82 Å, all of the Ti1–Ti2 pairs at 2.85 Å and all at 2.92 Å", "energy_meV_per_magnetic_atom": 0}, {"order": "the ground state's order (spins opposed in none of the Ti2–Ti2 pairs at 2.76 Å, all at 2.81 Å, none at 2.82 Å, all of the Ti1–Ti2 pairs at 2.85 Å and none at 2.92 Å)", "energy_meV_per_magnetic_atom": 0.0}, {"order": "spins opposed in none of the Ti2–Ti2 pairs at 2.76 Å, none at 2.82 Å and all of the Ti1–Ti2 pairs at 2.85 Å (0.3 μB on only half of the Ti)", "energy_meV_per_magnetic_atom": 0.4}]}, "ground_state": {"method": "r²SCAN", "program": "our DFT code", "energy_above_hull_meV_per_atom": 13}, "repeats": [{"of": "relaxation and ground state", "report": ["VASP relaxed Ti₃Al again in r²SCAN, from our DFT code's structure but with its own starting spins, with VASP's own PAW files and energies of the elements. Our DFT code's values are in brackets.", "It has space group Pmmn, with a = 4.641 Å (4.642 Å), b = 5.591 Å (5.589 Å), c = 5.152 Å (5.149 Å), and no atom shifted by more than 0.001 Å within the cell.", "Formation energy: −0.283 eV per atom (−0.283).", "Volume: 16.71 Å³ per atom (16.70).", "Gap: 0.00 eV (0.00).", "Net moment: 0.00 μB per formula unit (0.00).", "Largest site moment: 0.41 μB (0.38).", "Magnetism: antiferromagnetic, with no net moment. Spins are parallel out to 2.77 Å, and opposed in all of the Ti2–Ti2 pairs at 2.80 Å and in none at 2.82 Å. The spins form alternating (120) layers, 1.2 Å apart. The moments within atomic spheres, whose radii are about 0.4 of each atom's shortest bond and so grow with it, are Ti1 ±0.21, Ti2 ±0.41 μB. DFT often gives a metal weak moments that the real one lacks, so these may not be real.", "This is the lowest state found from 27 collinear starts. On the structure relaxed from parallel spins, rougher runs with fewer k-points give the states these energies in meV per Ti, by the share of pairs that are opposed: none of Ti2–Ti2 at 2.76 Å, none at 2.81 Å, none at 2.82 Å, all of Ti1–Ti2 at 2.85 Å, all at 2.92 Å and none of Ti1–Ti1 at 3.90 Å, 0; none of Ti2–Ti2 at 2.76 Å, none at 2.82 Å and all of Ti1–Ti2 at 2.85 Å (0.3 μB on only half of the Ti), +0.5; this order (none of Ti2–Ti2 at 2.76 Å, all at 2.81 Å, none at 2.82 Å, all of Ti1–Ti2 at 2.85 Å, none at 2.92 Å and all of Ti1–Ti1 at 3.90 Å), +0.6. With each relaxed and with the full k-points, this state lies 0.5 meV per Ti below the state that parallel spins led to. The order that is lowest in the list ends 0.5 meV per Ti above this one. Some spins of a parallel start turned over by themselves, so there is no relaxed parallel state to compare with. The list leaves out further states, from +0.7 up."], "run_times": {"this_calculation": ["VASP, r²SCAN single point, 12 runs (8 atoms): from 2.0 min (36 k-points, spin-polarised, light settings) to 12 min (240 k-points, spin-polarised, light settings) on 4 vCPUs, summing to 91 min.", "VASP, r²SCAN single point, 21 runs (spin-polarised): from 5.4 min (8 atoms, 240 k-points, light settings) to 50 min (16 atoms, 120 k-points, light settings) on 16 vCPUs, summing to 6.1 h.", "The learned potential PET-OMat, finite-difference Hessian to precondition DFT's relaxation, 5 runs (8 atoms): 7 to 9 s each on 4 vCPUs (Intel Xeon), summing to 40 s.", "VASP, r²SCAN relaxation, 5 runs (8 atoms): from 2.6 min (160 k-points, 2 steps) to 49 min (336 k-points, spin-polarised, 3 steps) on 16 vCPUs, summing to 76 min.", "VASP, r²SCAN single point with band energies (8 atoms, 336 k-points, bands at 174 k-points, spin-polarised): 15 min on 16 vCPUs (AMD EPYC).", "Together these used 128 vCPU-hours."]}}], "notes_on_the_results": {"notes": ["By their coarse meshes of k-points, the list's energies can be several meV off.", "The crystal lies 13 meV per atom above another structure of this formula, one from the Materials Project in space group P6_3/mmc.", "Spins are parallel out to 2.77 Å, and opposed in all of the Ti2–Ti2 pairs at 2.80 Å and in none at 2.82 Å. The spins form alternating (120) layers, 1.2 Å apart. DFT often gives a metal weak moments that the real one lacks, so this one's may not be real.", "This is the lowest state found from 27 collinear starts. The list's distances and energies, per Ti, are from rougher runs with fewer k-points, on the structure relaxed from parallel spins. With the two compared states relaxed and with the full k-points, this state lies 0.1 meV per Ti below the state that parallel spins led to. The order that is lowest in the list ends 0.1 meV per Ti above this one. Some spins of a parallel start turned over by themselves, so there is no relaxed parallel state to compare with. The list leaves out further states, from +1.1 up."]}}